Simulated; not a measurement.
{"formula": "LiRhGeO4", "space_group": "Imma", "property": "orbital make-up of the electronic states", "method": {"name": "r²SCAN, with Löwdin's projections of the states", "program": "our DFT code", "known_error": "In our tests on 61 crystals, our DFT code and VASP agreed within 0.05 eV on a centre and 1 point on a share nine times in ten, but another choice of orbitals often changes a share by 10 to 60% of itself, and typically moves a centre by 0.1 eV, or by 0.3 for an early metal's d and 0.7 for a metal's p."}, "notes": ["Our DFT code projects the states on free atoms' orbitals, made orthogonal by Löwdin's method, and our own script averages over energy, so counts and shares are approximate.", "A shell's centre is the mean energy of the middle 80% of its filled states, over all its element's atoms, and its marks are the means around their 10% and 90% points. Its count includes its share of the bonds, so a formally empty shell has one too.", "What a shell has below the lowest energy that is counted, as in the 2s bands of N, O and F, is left out, so its count can be short.", "Energies are from the valence-band top, and states are counted down to −12 eV, or −17 for Ge 4s. A shell may have gaps between its marks, so its centre is a mean and needn't be a level. Weight in a distant band can pull a mark far out, and the centre too.", "The shares of the highest filled and the lowest empty state are means over any states that are degenerate with them. Those within 0.3 eV can differ, since a flatter band nearby can outweigh that state.", "The rest of the states lies in shells that aren't named, such as most elements' outer s, or in no orbital, as between the atoms. Most metals' empty p shells aren't projected on, so their neighbours' counts and shares take in part of that weight.", "The remaining notes are on the crystal's structure and ground state.", "In our tests on compounds of Rh, Ir, Pd, Pt or Au with oxygen or a halogen, the gap in r²SCAN was typically 30 to 50% narrower than HSE06's, which may itself be too wide."], "structure": {"cell": {"a": 5.756, "b": 6.047, "c": 8.353}, "sites": [["Li", "4e", 0, 0.25, 0.6229], ["Rh", "4a", 0, 0, 0], ["Ge", "4c", 0.25, 0.25, 0.25], ["O", "8h", 0, 0.0354, 0.2441], ["O", "8i", 0.2343, 0.25, 0.0254]], "relaxed_in": "r²SCAN", "starting_structure": "a calculated one from the Materials Project"}, "values": {"filled_shells": {"Rh 4d": {"electrons_per_atom": 7.3, "centre_eV": -1.99, "lower_mark_eV": -6.1, "upper_mark_eV": -0.1}, "Ge 4s": {"electrons_per_atom": 0.7, "centre_eV": -8.33, "lower_mark_eV": -9.5, "upper_mark_eV": -2.7}, "Ge 4p": {"electrons_per_atom": 0.9, "centre_eV": -6.01, "lower_mark_eV": -7.1, "upper_mark_eV": -3.2}, "O 2p": {"electrons_per_atom": 5.0, "centre_eV": -4.24, "lower_mark_eV": -7.1, "upper_mark_eV": -2.1}}, "shares_within_0.3_eV_of_the_valence_band_top_percent": {"Rh 4d": 75, "O 2p": 22, "Ge 4p": 1, "the rest": 2}, "shares_within_0.3_eV_of_the_conduction_band_bottom_percent": {"Rh 4d": 61, "O 2p": 21, "Ge 4p": 4, "the rest": 13}, "shares_of_the_highest_filled_state_percent": {"Rh 4d": 71, "O 2p": 28, "the rest": 1}, "shares_of_the_lowest_empty_state_percent": {"Rh 4d": 63, "O 2p": 17, "Ge 4p": 5, "the rest": 15}}, "ground_state": {"method": "r²SCAN", "program": "our DFT code", "energy_above_hull_meV_per_atom": 0, "magnetic_order": "none"}, "run_times": {"this_property": ["Our DFT code, r²SCAN single point with density of states (14 atoms, 6×6×6 k-mesh, 12×12×12 k-mesh for the density of states): 12 s on 16 vCPUs (AMD EPYC)."]}}